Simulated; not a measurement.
{"formula": "Mo2BC", "space_group": "Cmcm", "property": "the elastic constants, and the bulk, shear and Young's moduli, in a hybrid", "method": {"name": "small strains in a hybrid, starting from the crystal as relaxed in PBE0", "program": "dft", "run_in": "PBE0", "as_run": ["The DFT code strained the relaxed crystal in PBE0. Its stresses are corrected for a coarse k-mesh by runs of r²SCAN. r²SCAN has next to no gap there, so a second coarse mesh checks that correction. With unscreened exchange a metal's shear constants may be further off."], "in_general": "The crystal is strained slightly along each independent direction, in the hybrid that relaxed it and its own magnetic order. Each cell's atoms are relaxed on a coarse k-mesh, and r²SCAN's change of stress on a fine one corrects for that, except in a magnetic or correlated insulator, or where a strain nearly closes r²SCAN's gap. The moduli are Hill's means at 0 K. The DFT code relaxes the crystal and each strained cell's atoms, and gives the stresses. Our own scripts combine them and fit the constants.", "caveats": ["Those differ slightly, which adds to the error of any difference between the runs, and can by itself fail a check."]}, "caution": "Some of these results are doubtful; see the notes after them.", "values": {"bulk_modulus_in_GPa": 358, "shear_modulus_in_GPa": 216, "Young's_modulus_in_GPa": 540}, "structure": {"cell": {"a": 3.076, "b": 17.321, "c": 3.042}, "sites": [["Mo", "4c", 0, 0.0719, 0.25], ["Mo", "4c", 0, 0.3151, 0.25], ["B", "4c", 0, 0.4716, 0.25], ["C", "4c", 0, 0.1912, 0.25]], "relaxed_in": "PBE0", "starting_structure": "a calculated one from the Materials Project"}, "notes_on_the_results": {"notes": ["The DFT code strained the relaxed crystal in PBE0. Its stresses are corrected for a coarse k-mesh by runs of r²SCAN. r²SCAN has next to no gap there, so a second coarse mesh checks that correction. With unscreened exchange a metal's shear constants may be further off.", "Elastic constants in GPa (atoms relaxed under strains of about 2%, x along a and y in the plane of a and b): C₁₁ = 607, C₁₂ = 228, C₁₃ = 231, C₂₂ = 627, C₂₃ = 213, C₃₃ = 649, C₄₄ = 192, C₅₅ = 291, C₆₆ = 207.", "A polycrystal, by Hill's mean: bulk modulus 358 GPa, shear modulus 216 GPa, Young's modulus 540 GPa, Poisson's ratio 0.25.", "With 243 k-points on the coarse mesh in place of 160, the bulk and shear moduli are 359 and 214 GPa, and single strains' stiffnesses move by up to 5%.", "Held at PBE0's lattice and not its own, and with its atoms relaxed, r²SCAN gives a bulk modulus of 362 GPa and a shear modulus of 208 GPa."], "on_the_method": {"caveats": ["With 243 k-points on the coarse mesh in place of 160, the bulk and shear moduli are 359 and 214 GPa, and single strains' stiffnesses move by up to 5%."]}}, "run_times": {"this_calculation": ["r²SCAN relaxation in a fixed cell for the elastic constants, 7 runs (8 atoms, 22×22×22 k-mesh): from 1.8 min (3 steps) to 4.6 min (5 steps) on 16 vCPUs, summing to 22 min.", "PBE0 relaxation in a fixed cell for the elastic constants, 6 runs (8 atoms, 160 k-points): from 93 s (5 steps) to 4.4 min (4 steps) on 16 vCPUs (AMD EPYC), summing to 14 min.", "r²SCAN single point for the elastic constants, 12 runs (8 atoms): from 4 s (160 k-points) to 9 s (243 k-points) on 4 vCPUs (AMD EPYC), summing to 77 s.", "r²SCAN single point for the elastic constants, 6 runs (8 atoms, 22×22×22 k-mesh): 30 to 58 s each on 16 vCPUs, summing to 4.0 min.", "PBE0 single point for the elastic constants, 6 runs (8 atoms, 243 k-points): 33 s to 2.4 min each on 16 vCPUs, summing to 5.9 min.", "Together these used 12 vCPU-hours."]}}